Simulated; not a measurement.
{"formula": "Y2ScAu2", "space_group": "P4/mbm", "property": "orbital make-up of the electronic states", "method": {"name": "r²SCAN, with Löwdin's projections of the states", "program": "our DFT code", "known_error": "In our tests on 61 crystals, our DFT code and VASP agreed within 0.05 eV on a centre and 1 point on a share nine times in ten, but another choice of orbitals often changes a share by 10 to 60% of itself, and typically moves a centre by 0.1 eV, or by 0.3 for an early metal's d and 0.7 for a metal's p."}, "notes": ["Our DFT code projects the states on free atoms' orbitals, made orthogonal by Löwdin's method, and our own script averages over energy, so counts and shares are approximate.", "A shell's centre is the mean energy of the middle 80% of its filled states, over all its element's atoms, and its marks are the means around their 10% and 90% points. Its count includes its share of the bonds, so a formally empty shell has one too.", "Energies are from the Fermi level, and states are counted down to −12 eV, or −17 for Y 4d and Sc 3d. A shell may have gaps between its marks, so its centre is a mean and needn't be a level. Weight in a distant band can pull a mark far out, and the centre too.", "Densities of states are of both spins, and are converged to about 5%, except beside narrow peaks and in dips. Those at the Fermi level are averaged over about 0.1 eV, so beside a steep edge they take in its tail.", "The rest of the states lies in shells that aren't named, such as most elements' outer s, or in no orbital, as between the atoms. Most metals' empty p shells aren't projected on, so their neighbours' counts and shares take in part of that weight.", "The d shells of Y and Sc are wide enough to take in part of the neighbours' states, so their weight in the filled states and at the Fermi level can be too high.", "These states are calculated without spin–orbit coupling, which would split Au 5d.", "The remaining notes are on the crystal's structure and ground state.", "r²SCAN can give a metal moments that are too large, or that the real one lacks, and can choose the wrong order."], "values": {"filled_shells": {"Y 4d": {"electrons_per_atom": 2.2, "centre_eV": -2.16, "lower_mark_eV": -5.6, "upper_mark_eV": -0.2}, "Sc 3d": {"electrons_per_atom": 1.7, "centre_eV": -1.1, "lower_mark_eV": -4.6, "upper_mark_eV": -0.1}, "Au 5d": {"electrons_per_atom": 9.5, "centre_eV": -5.17, "lower_mark_eV": -5.7, "upper_mark_eV": -4.5}}, "states_at_the_fermi_level_per_eV_per_atom": 1.04, "mean_states_per_eV_per_atom_in_ranges_from_the_fermi_level": {"−1.5 to 0 eV": 0.68, "−0.3 to 0 eV": 1.13, "0 to 0.3 eV": 1.08, "0 to 1.5 eV": 1.16}, "shares_at_the_fermi_level_percent": {"Y 4d": 45, "Sc 3d": 28, "Au 5d": 2, "the rest": 24}, "states_at_the_fermi_level_per_eV_per_atom_of_its_element": {"Y 4d": 1.17, "Sc 3d": 1.48, "Au 5d": 0.064}}, "structure": {"cell": {"a": 7.94, "c": 3.827}, "sites": [["Y", "4g", 0.1638, 0.6638, 0], ["Sc", "2b", 0, 0, 0.5], ["Au", "4h", 0.3647, 0.8647, 0.5]], "relaxed_in": "r²SCAN", "starting_structure": "a calculated one from the Alexandria database"}, "ground_state": {"method": "r²SCAN", "program": "our DFT code", "energy_above_hull_meV_per_atom": 79, "magnetic_order": "ferromagnetic"}, "notes_on_the_results": {"notes": ["Within 1.5 eV of the Fermi level the density of states, per eV and atom and averaged over about 0.1 eV, is highest (1.57) at +1.00 eV. Within 1.5 eV of the Fermi level it is lowest (0.35) at the lower end of that range."]}, "run_times": {"this_property": ["Our DFT code, r²SCAN single point with density of states, 2 runs (10 atoms, 1,377-point k-mesh for the density of states, spin-polarised): 46 s (225 k-points) and 74 s (686 k-points) on 16 vCPUs (Intel Xeon)."]}}